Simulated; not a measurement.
{"material": "amorphous Ta₅₈Mg₂₄Al₁₀Si₈ oxide", "family": "amorphous high-κ oxides", "design": {"base": "Ta", "second": "Al", "second_percent": 10, "third": "Si", "third_percent": 8, "fourth": "Mg", "fourth_percent": 24, "nitrogen": 0}, "nominal_atomic_percent": {"Al": 3.33, "Mg": 8.0, "O": 66.67, "Si": 2.67, "Ta": 19.33}, "method": "One cell of this glass, which learned potentials quenched from the melt and DFT then relaxed. One cell's values scatter about the glass's. Springs kept the hot anions from pairing. So fast a quench leaves more disorder than a real glass has, and the composition may really crystallise or unmix. VASP then calculated the cells in r²SCAN+rVV10 at one k-point, without spin. A cell counts as relaxed if no force is over 0.15 eV/Å. A learned potential proposes how the ions follow a strain or a field, and directions in which it slides are pinned. That can leave one cell's modulus a fifth too high. The moduli are Voigt's averages, an upper bound. Neighbours are counted within 1.32 times the cation's usual distance to its three nearest anions, and their means are over the cations. The mean bond length averages each kind of bond's median. The formation energy is from the elements' crystals and molecules, whose runs had their own cutoff and k-meshes, with no correction. The electrons' responses are plain r²SCAN's. The spectrum is of independent electrons on a finer mesh, with the empty bands raised by HSE06's shift. Tauc's line is fitted where α is 30,000 to 200,000 per cm, and no gap is given where it ends well below the cells' lowest transitions. The index is at 633 nm, from ε∞ in a finite field, with that spectrum's dispersion.", "check_against_measurements": {"summary": "Against measurements on dense films and bulk glasses of oxides and oxynitrides, this method's mean error, and its root-mean-square error in a change, were: density 1% low and 5% (45 cases); Young's modulus 18% low and 21% (29 cases); index 1% high and 3% (34 cases); dielectric constant κ 3% low and 37% (76 cases); Tauc gap 13% low and 23% (31 cases, and 1 with no value). Over amorphous materials of all sorts, they were 1% high and 2% for 50 bond lengths, and 1% high and 13% for 53 coordination numbers. No formation energy or thermal conductivity was compared.", "properties": {"density": {"bar": "met", "least_change_taken_as_resolved": "12%"}, "Young's modulus": {"bar": "missed, with an error in a change of 21% (23% among films), against a bar of 11% and 64% for predicting no change", "least_change_taken_as_resolved": "26%"}, "refractive index": {"bar": "missed, with an error in a change of 4.1% among films, against a bar of 3.5% and 19% for predicting no change", "least_change_taken_as_resolved": "7%"}, "dielectric constant κ": {"bar": "missed, with an error in a change of 37% (45% among films), against a bar of 15% and 90% for predicting no change", "least_change_taken_as_resolved": "57%"}, "Tauc gap": {"bar": "missed, with an error in a change of 23%, against a bar of 9% and 39% for predicting no change", "least_change_taken_as_resolved": "26%"}, "mean bond length": {"bar": "missed, with an error in a change of 2.7% among films, against a bar of 2% and 22% for predicting no change", "least_change_taken_as_resolved": "4%"}, "mean coordination number": {"bar": "missed, with an error in a change of 13% (15% among films), against a bar of 10% and 69% for predicting no change", "least_change_taken_as_resolved": "17%"}}}, "atoms_in_the_cell": {"Al": 4, "Mg": 8, "O": 68, "Si": 2, "Ta": 20}, "density_g_per_cm3": 6.418, "youngs_modulus_gpa": 104.697, "mean_coordination": 5.353, "mean_bond_length_angstrom": 1.953, "formation_energy_ev_per_atom": -3.062, "bulk_modulus_gpa": 85.753, "shear_modulus_gpa": 40.376, "failures": [], "structure_from_the_learned_potential": {"cubic_cell_side_angstrom": 10.976, "positions_angstrom": {"Al": [[2.647, 0.928, 10.944], [6.78, 2.145, 6.891], [4.382, 3.793, 5.287], [4.284, 1.712, 8.649]], "Mg": [[7.081, 4.628, 5.123], [6.069, 2.359, 3.463], [9.27, 3.478, 3.043], [9.645, 0.394, 6.799], [3.132, 5.916, 1.975], [2.578, 7.575, 4.949], [6.583, 1.785, 10.626], [1.075, 6.239, 10.87]], "O": [[1.021, 1.321, 10.279], [6.978, 9.27, 4.937], [7.651, 6.184, 9.669], [8.709, 5.804, 5.734], [9.926, 0.19, 8.803], [0.466, 9.19, 7.963], [3.62, 4.934, 8.794], [8.256, 9.36, 10.261], [9.846, 10.809, 4.861], [7.798, 3.619, 6.741], [1.357, 6.388, 8.894], [3.83, 10.207, 4.88], [8.169, 1.971, 3.774], [10.046, 2.373, 7.155], [2.666, 1.706, 1.548], [10.163, 5.518, 2.983], [7.559, 3.535, 10.798], [9.665, 4.894, 8.383], [9.26, 8.003, 8.647], [8.105, 5.486, 1.187], [5.519, 9.538, 2.14], [3.013, 4.108, 6.241], [3.631, 2.686, 10.028], [0.861, 8.473, 10.191], [8.054, 10.447, 2.553], [7.104, 4.139, 3.182], [10.138, 2.218, 1.742], [4.492, 7.744, 4.143], [1.981, 1.11, 4.622], [5.121, 4.748, 10.953], [3.694, 0.294, 9.587], [3.432, 8.286, 9.672], [5.909, 2.589, 1.473], [3.091, 9.622, 7.496], [1.313, 3.554, 8.401], [2.03, 7.441, 1.396], [7.747, 0.776, 6.28], [1.198, 3.673, 3.243], [5.101, 5.774, 2.372], [6.014, 8.337, 10.559], [1.11, 0.774, 7.306], [9.223, 7.977, 3.747], [10.418, 5.214, 0.059], [5.809, 10.843, 10.887], [10.35, 7.74, 1.083], [2.57, 4.929, 0.332], [9.494, 8.674, 6.117], [6.02, 1.94, 8.512], [0.526, 7.227, 4.666], [9.859, 2.684, 9.87], [6.011, 0.475, 4.009], [7.649, 8.077, 1.53], [5.786, 2.818, 5.575], [0.527, 5.14, 6.305], [5.181, 5.333, 5.044], [8.147, 0.728, 0.321], [6.008, 9.415, 8.3], [1.425, 9.473, 5.472], [10.558, 10.347, 0.331], [10.144, 3.782, 4.795], [3.717, 1.343, 7.029], [2.362, 5.82, 3.828], [2.599, 7.006, 6.866], [6.966, 6.766, 4.059], [7.116, 7.469, 7.181], [2.421, 10.267, 0.72], [4.033, 3.055, 3.706], [0.49, 9.54, 2.882]], "Si": [[5.405, 6.407, 3.844], [3.695, 4.329, 10.313]], "Ta": [[8.064, 7.619, 5.56], [4.829, 9.604, 9.666], [0.57, 5.284, 4.297], [10.219, 9.404, 9.492], [9.936, 1.265, 0.244], [2.018, 8.193, 8.378], [0.365, 1.998, 8.564], [7.374, 7.931, 9.076], [8.018, 0.272, 4.319], [9.059, 6.973, 2.087], [5.36, 9.646, 3.975], [2.623, 0.03, 6.235], [2.388, 2.291, 3.253], [2.173, 5.153, 7.554], [9.602, 4.201, 6.608], [7.179, 9.837, 0.956], [8.939, 4.741, 10.137], [10.804, 9.042, 4.608], [6.44, 4.383, 1.336], [1.119, 9.045, 1.155]]}}, "structure_relaxed_by_dft": {"cubic_cell_side_angstrom": 10.944, "positions_angstrom": {"Al": [[2.652, 0.941, 10.91], [6.757, 2.141, 6.88], [4.365, 3.789, 5.258], [4.267, 1.715, 8.624]], "Mg": [[7.057, 4.589, 5.127], [6.054, 2.355, 3.455], [9.266, 3.477, 3.036], [9.626, 0.401, 6.801], [3.101, 5.874, 1.978], [2.578, 7.556, 4.926], [6.553, 1.775, 10.59], [1.086, 6.219, 10.833]], "O": [[1.013, 1.315, 10.266], [6.966, 9.244, 4.927], [7.623, 6.152, 9.646], [8.685, 5.773, 5.686], [9.89, 0.208, 8.805], [0.453, 9.174, 7.935], [3.63, 4.896, 8.75], [8.226, 9.323, 10.232], [9.838, 10.789, 4.868], [7.771, 3.612, 6.746], [1.353, 6.355, 8.866], [3.834, 10.204, 4.875], [8.169, 1.988, 3.777], [10.008, 2.372, 7.15], [2.691, 1.695, 1.55], [10.112, 5.509, 2.992], [7.552, 3.502, 10.787], [9.643, 4.904, 8.369], [9.216, 7.972, 8.605], [8.08, 5.46, 1.177], [5.483, 9.555, 2.116], [2.979, 4.088, 6.185], [3.602, 2.661, 10.018], [0.845, 8.433, 10.155], [8.026, 10.418, 2.552], [7.083, 4.131, 3.183], [10.133, 2.198, 1.757], [4.49, 7.73, 4.115], [1.969, 1.122, 4.63], [5.119, 4.713, 10.9], [3.665, 0.296, 9.544], [3.411, 8.218, 9.655], [5.888, 2.559, 1.47], [3.108, 9.609, 7.515], [1.327, 3.538, 8.372], [2.01, 7.404, 1.405], [7.729, 0.775, 6.276], [1.203, 3.695, 3.2], [5.072, 5.739, 2.358], [5.975, 8.31, 10.506], [1.083, 0.755, 7.274], [9.206, 7.991, 3.733], [10.403, 5.203, 0.082], [5.794, 10.813, 10.8], [10.304, 7.735, 1.09], [2.561, 4.91, 0.322], [9.476, 8.637, 6.114], [6.002, 1.943, 8.499], [0.526, 7.202, 4.654], [9.834, 2.687, 9.852], [6.011, 0.486, 4.01], [7.608, 8.06, 1.513], [5.774, 2.817, 5.557], [0.516, 5.143, 6.305], [5.18, 5.327, 5.031], [8.116, 0.724, 0.333], [5.987, 9.377, 8.239], [1.466, 9.416, 5.461], [10.519, 10.306, 0.345], [10.148, 3.754, 4.792], [3.703, 1.364, 7.006], [2.382, 5.806, 3.84], [2.606, 6.983, 6.835], [6.97, 6.758, 3.99], [7.078, 7.409, 7.135], [2.415, 10.239, 0.7], [4.024, 3.051, 3.68], [0.504, 9.53, 2.887]], "Si": [[5.401, 6.389, 3.819], [3.685, 4.309, 10.276]], "Ta": [[8.036, 7.6, 5.533], [4.781, 9.569, 9.591], [0.569, 5.272, 4.293], [10.172, 9.368, 9.466], [9.915, 1.256, 0.25], [2.007, 8.167, 8.345], [0.366, 1.989, 8.55], [7.335, 7.897, 9.038], [8.001, 0.285, 4.318], [9.009, 6.961, 2.093], [5.346, 9.623, 3.961], [2.608, 0.042, 6.219], [2.373, 2.29, 3.239], [2.173, 5.139, 7.52], [9.578, 4.2, 6.601], [7.14, 9.829, 0.942], [8.921, 4.721, 10.127], [10.778, 9.023, 4.61], [6.416, 4.362, 1.337], [1.111, 9.018, 1.154]]}}, "run_times": ["melt and quench on the learned potential PET-MAD-S 1.6 (with VASP's single points, to correct its pressure), 6 runs (99 to 102 atoms): 6,257 to 7,816 s each on 4 vCPUs (AMD EPYC).", "r²SCAN+rVV10 relaxation in VASP, 6 runs (99 to 102 atoms): 350 to 1,030 s each on 16 vCPUs (AMD EPYC, Intel Xeon).", "r²SCAN response to a field in VASP, 4 runs (99 to 102 atoms): 1,308 to 3,914 s each on 16 vCPUs (AMD EPYC, Intel Xeon).", "r²SCAN+rVV10 force constants in VASP, 4 runs (99 to 102 atoms): 405 to 720 s each on 16 vCPUs (AMD EPYC, Intel Xeon).", "r²SCAN+rVV10 elastic constants in VASP, 5 runs (99 to 102 atoms): 676 to 1,273 s each on 16 vCPUs (AMD EPYC, Intel Xeon).", "HSE06 levels in VASP, 4 runs (99 to 102 atoms): 160 to 325 s each on 16 vCPUs (AMD EPYC, Intel Xeon).", "r²SCAN optical spectrum in VASP, 4 runs (99 to 102 atoms): 603 to 705 s each on 16 vCPUs (AMD EPYC).", "r²SCAN+rVV10 elastic constants in VASP, with no result: 643 s on 16 vCPUs (Intel Xeon)."]}